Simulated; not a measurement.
{"formula": "HfTiP", "space_group": "P-62m", "property": "surface energy and work function", "of": {"face": "(1 0 -1 0)", "termination": "Hf, with P at 0.44 Å beneath it as cut"}, "method": {"name": "r²SCAN on a slab", "program": "dft", "known_error": "In our r²SCAN tests, work functions were 0.2 eV too low on average and up to 0.7 (37 faces of 16 crystals), and five elements' mean surface energies within 21% of measurement; compounds' are untested."}, "notes": ["The surface stress is rough: in our test on one face of a metal, it went from 0.8 to 1.9 N/m with the mesh and the thickness.", "The cut breaks 16.3 Hf–Hf (3.55 Å), 16.3 Hf–P (2.74 Å), 16.3 Hf–Ti (2.95 Å) and 8.2 Ti–P (2.60 Å) bonds per nm², for the two new faces together.", "The slab is bare and stoichiometric. A learned potential (PET-OMat) chose its cut and starting positions, from which r²SCAN relaxed it. A reconstruction may have been missed, and no other thickness was tried.", "The values leave out spin–orbit coupling."], "caution": "The crystal's structure or ground state is in some doubt; see the notes after the results.", "structure": {"cell": {"a": 6.773, "c": 3.622}, "sites": [["Hf", "3f", 0.409, 0, 0], ["Ti", "3g", 0.7526, 0, 0.5], ["P", "1a", 0, 0, 0], ["P", "2d", "1/3", "2/3", 0.5]], "relaxed_in": "r²SCAN", "starting_structure": "a calculated one from the Alexandria database", "slab": {"atoms": 27, "thickness_A": 17.6, "surface_cell": {"a": 3.62, "b": 6.77, "gamma": 90.0}}}, "values": {"surface_energy_J_per_m2": 1.95, "work_function_eV": 3.91, "tensile_surface_stress_averaged_over_directions_N_per_m": 1.7, "outer_atoms_move_out_from_slab_middle_A": {"Hf": -0.14}}, "ground_state": {"method": "r²SCAN", "program": "dft", "energy_above_hull_meV_per_atom": 35, "magnetic_order": "none"}, "notes_on_the_results": {"notes": ["The remaining notes are on the crystal's structure and ground state.", "The crystal lies 35 meV per atom above another structure of this formula, one from OQMD in space group Pnma."]}, "run_times": {"this_property": ["The learned potential PET-OMat, first guess at the structure, which DFT may not use (9 atoms): 7 s on 4 vCPUs (Intel Xeon).", "The learned potential PET-OMat, screening and relaxations of candidate slabs, 4 runs (at most 112 atoms): from 36 s (1 face) to 3.5 min (10 faces) on 16 vCPUs (AMD EPYC), summing to 6.0 min.", "r²SCAN relaxation in a fixed cell, 4 runs (cell with vacuum): from 20 s (27 atoms, 36 k-points, 6 steps) to 92 s (36 atoms, 40 k-points, 9 steps) on 16 vCPUs (AMD EPYC), summing to 3.8 min.", "r²SCAN single point, 4 runs (cell with vacuum): from 15 s (27 atoms, 64 k-points) to 49 s (36 atoms, 75 k-points) on 16 vCPUs (AMD EPYC), summing to 2.5 min.", "r²SCAN single point, 3 runs (9 atoms): from 37 s (1,152 k-points) to 2.4 min (1,440 k-points) on 4 vCPUs (Intel Xeon), summing to 4.7 min.", "Together these used 3.6 vCPU-hours.", "These runs were for 4 cuts of its faces together."]}}